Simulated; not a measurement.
{"formula": "Nb2O(PO4)2", "space_group": "Cmce", "property": "effective masses", "method": {"name": "r²SCAN without spin–orbit coupling or phonons, as the bare bands' conductivity masses, averaged over each edge's carriers at 300 K", "program": "The DFT code and BoltzTraP2 26.3.1"}, "notes": ["A carrier's mass is the harmonic mean over directions.", "The distance to the next band is the least at one k-point, among the states within 0.1 eV of the edge.", "The moments are held in their order, which a real crystal may have lost at 300 K. Another order, even of nearly the same energy, can halve or double a heavy mass.", "The remaining notes are on the crystal's structure and ground state.", "r²SCAN can choose the wrong magnetic order, or give one to a crystal that really has none."], "caution": "Some of these results are doubtful; see the notes after them.", "structure": {"cell": {"a": 6.542, "b": 8.58, "c": 11.707}, "sites": [["Nb", "8f", 0, 0.2038, 0.0584], ["P", "8f", 0, 0.1061, 0.3513], ["O", "4a", 0, 0, 0], ["O", "8f", 0, 0.0643, 0.6218], ["O", "8f", 0, 0.1346, 0.2245], ["O", "16g", 0.1765, 0.1962, 0.4135]], "relaxed_in": "r²SCAN", "starting_structure": "a calculated one from the Materials Project"}, "values": {"electron_mass_mₑ": 3.3, "electron_masses_by_direction_mₑ": {"along c": 1.6, "along a": 6.6, "along b": 6.8}, "electron_density_of_states_mass_mₑ": 5.7, "effective_density_of_conduction_states_at_300_K_per_cm3": 3.4e+20, "distance_to_the_next_conduction_band_of_its_spin_eV": 0.0, "hole_mass_mₑ": 5.9, "hole_masses_by_direction_mₑ": {"along b": 2.5, "along a": 13, "along c": 34}, "hole_density_of_states_mass_mₑ": 9.0, "effective_density_of_valence_states_at_300_K_per_cm3": 6.7e+20, "distance_to_the_next_valence_band_of_its_spin_eV": 0.0}, "ground_state": {"method": "r²SCAN", "program": "dft", "energy_above_hull_meV_per_atom": 73, "magnetic_order": "antiferromagnetic"}, "notes_on_the_results": {"notes": ["Two bands of one spin meet at the valence top, to within 5 meV.", "The gap of these bands, 0.96 eV, is well under HSE06's, 1.64, so their edges may be other states than the real ones, or have other shapes.", "The magnetic cell is twice as large as the crystal's primitive cell. That folds the bands, so the next band can be the same one, brought from another wavevector.", "The remaining notes are on the crystal's structure and ground state.", "Without a U, the gap in r²SCAN of a compound with moments on an open d shell can be several times too narrow."], "on_the_method": {"known_error": "We have no test on magnets or on bands as narrow as its electrons' and holes', whose masses depend strongly on the functional, and whose real carriers often hop as small polarons."}}, "run_times": {"this_property": ["r²SCAN single point with band energies, 7 runs (52 atoms, 72 k-points, spin-polarised): from 24 s (bands at 2 k-points) to 3.6 min (bands at 320 k-points) on 16 vCPUs (AMD EPYC), summing to 13 min.", "BoltzTraP2, band interpolation and Boltzmann transport (52 atoms, 26 bands, 412 irreducible k-points): 11 s on 4 vCPUs (AMD EPYC).", "Together these used 3.5 vCPU-hours."]}}